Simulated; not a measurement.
{"formula": "LuRu4B4", "space_group": "I4_1/acd", "property": "Bader charges", "method": {"name": "r²SCAN, with Bader's analysis of the density", "program": "our DFT code", "known_error": "In our tests on over 100 crystals, our DFT code's and VASP's mean charges of an element differed by 0.01 e in the median, and by about 0.3 e at most, in perchlorates, where our DFT code's match a calculation with all the electrons."}, "notes": ["A Bader charge is not an oxidation state: in a salt it's usually smaller, and in an alloy it also counts how the atoms share the space.", "Our own script averages the atoms' charges, and gives any maximum of the density on a bond between two like atoms of a non-metal or metalloid to those atoms.", "Electrons between the atoms, as in an electride, count as an atom's unless the density has a maximum there."], "caution": "The crystal's structure or ground state is in some doubt; see the notes after the results.", "values": {"mean_charges_e": {"Lu": 1.78, "Ru": -0.21, "B": -0.24}, "mean_basin_volumes_Å3": {"Lu": 12.9, "Ru": 14.6, "B": 7.8}}, "structure": {"origin_choice": 2, "cell": {"a": 7.409, "c": 14.945}, "sites": [["Lu", "8b", 0, 0.25, 0.125], ["Ru", "32g", 0.115, 0.1, 0.4367], ["B", "32g", 0.1393, 0.0822, 0.2938]], "relaxed_in": "r²SCAN", "starting_structure": "a measured one from the Crystallography Open Database"}, "ground_state": {"method": "r²SCAN", "program": "our DFT code", "energy_above_hull_meV_per_atom": 0, "magnetic_order": "none"}, "notes_on_the_results": {"notes": ["The remaining notes are on the crystal's structure and ground state.", "Learned potentials relaxed some other structures of this formula and put them higher, and DFT didn't calculate them, so one may still be lower."]}, "run_times": {"this_property": ["Our DFT code, r²SCAN single point with Bader charges (36 atoms, 245 k-points): 36 s on 16 vCPUs (AMD EPYC)."]}}